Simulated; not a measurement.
{"formula": "Ni4PdPt4", "space_group": "I4/mmm", "property": "plasma frequency and Fermi velocity", "method": {"name": "r²SCAN", "program": "The DFT code and BoltzTraP2 26.3.1", "known_error": "In our tests on 28 metals, its plasma frequencies missed the measured ones by 13% in the median and were mostly too high, most of all in the magnets Fe and FeSn, at 1.7 and 2.6 times the measured."}, "notes": ["BoltzTraP2 interpolated the bands from 1170 irreducible k-points. The sums over the Fermi surface are at 300 K, without spin–orbit coupling. The plasma frequency is Drude's, unscreened. All electrons are taken to have one mean free path λ, which isn't calculated. Correlations that make electrons heavier are left out.", "These are the figures of the magnetic order that is given, and can change much with that order.", "The remaining notes are on the crystal's structure and ground state.", "r²SCAN can give a metal moments that are too large, or that the real one lacks, and can choose the wrong order."], "values": {"plasma_frequency_eV": 5.78, "rms_fermi_velocity_1e5_m_per_s": 3.74, "resistivity_times_mean_free_path_1e-16_ohm_m2": 7.31, "lowest_plasma_frequency_eV": 5.65, "highest_plasma_frequency_eV": 5.84, "resistivity_times_mean_free_path_along_best_axis_1e-16_ohm_m2": 7.21, "resistivity_times_mean_free_path_along_worst_axis_1e-16_ohm_m2": 7.52, "spin_polarisation_of_current_percent": 35}, "structure": {"cell": {"a": 8.077, "c": 3.696}, "sites": [["Ni", "8h", 0.3301, 0.3301, 0], ["Pd", "2a", 0, 0, 0], ["Pt", "8i", 0.3247, 0, 0]], "relaxed_in": "r²SCAN", "starting_structure": "a calculated one from the Alexandria database"}, "ground_state": {"method": "r²SCAN", "program": "dft", "energy_above_hull_meV_per_atom": 61, "magnetic_order": "ferromagnetic"}, "notes_on_the_results": {"notes": ["The plasma frequency is 5.84 eV in the ab plane and 5.65 along c, with a root mean square of 5.78.", "The resistivity times λ is 7.21 × 10⁻¹⁶ Ω m² in the ab plane and 7.52 along c, with a harmonic mean of 7.31.", "The mean plasma frequency is 4.75 eV for the majority spin and 3.30 eV for the minority spin, which add in squares. In these sums the two spins have 0.14 and 1.08 states per eV and atom, with root-mean-square velocities of 8.92 and 2.27 × 10⁵ m/s. With one relaxation time, the current's spin polarisation is 35%, in favour of the majority spin."]}, "run_times": {"this_property": ["r²SCAN single point with band energies, 9 runs (9 atoms, 1,029 k-points, spin-polarised): from 15 s (bands at 78 k-points) to 36 s (bands at 320 k-points) on 16 vCPUs (AMD EPYC), summing to 4.0 min.", "BoltzTraP2, band interpolation and Boltzmann transport, 4 runs (9 atoms, 19 bands): from 25 s (210 irreducible k-points) to 47 s (1,170 irreducible k-points) on 4 vCPUs (AMD EPYC), summing to 2.3 min.", "Together these used 73 vCPU-minutes."]}}